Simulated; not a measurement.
{"formula": "La2Y", "space_group": "R-3m", "property": "magnetic ground state among collinear orders", "method": {"name": "r²SCAN", "program": "dft", "known_error": "On metals with no moment on V to Ni or in an f shell in our tests, it told rightly whether a magnet has a net moment or is an antiferromagnet in 4 of 7, gave moments to 7 of 18 that have no magnetic order, and made weak magnets' moments several times too large. Its competing phases and elements may have used any of our builds. Put on one zero, their energies agreed within 0.13 meV per atom in nine of ten, but about one magnetic run in fifty ended in another state."}, "notes": ["The moments are spins alone, and a site's is that within a sphere whose radius is about 0.4 of its atom's shortest bond.", "The polarisation is averaged over about 0.1 eV."], "caution": "Some of these results are doubtful; see the notes after them.", "values": {"magnetic_order": "ferromagnetic", "kind_of_order_is_decided_in_this_method": true, "net_moment_μB_per_formula_unit": 1.01, "magnetisation_T": 0.11, "site_moments_μB": {"La": 0.13, "Y": 0.39}, "spin_polarisation_at_fermi_level_percent": 10, "list_of_orders": [{"order": "parallel spins", "energy_meV_per_magnetic_atom": 0}, {"order": "spins opposed in 1/3 of the Y–Y pairs at 3.74 Å (0.2 μB on Y)", "energy_meV_per_magnetic_atom": 8.1}, {"order": "no moments", "energy_meV_per_magnetic_atom": 22}]}, "structure": {"cell": {"a": 3.744, "c": 27.166}, "sites": [["La", "6c", 0, 0, 0.2229], ["Y", "3a", 0, 0, 0]], "relaxed_in": "r²SCAN", "starting_structure": "a calculated one from the Alexandria database"}, "ground_state": {"method": "r²SCAN", "program": "dft", "energy_above_hull_meV_per_atom": 47}, "notes_on_the_results": {"notes": ["By their coarse meshes of k-points, the list's energies can be several meV off.", "Another structure of this formula, one from Alexandria in space group Immm, lies 9 meV per atom below the crystal.", "DFT often gives a metal weak moments that the real one lacks, so this one's may not be real.", "This is the lowest state found from six collinear starts. The list's distances and energies, per Y, are from rougher runs with fewer k-points, on the structure relaxed from parallel spins. With the two compared states relaxed and with the full k-points, the best other state lies 4.1 meV per Y higher."]}}